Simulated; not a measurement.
{"formula": "Li3Cu4CoO8", "space_group": "C2/m", "property": "magnetocrystalline anisotropy and orbital moments", "method": {"name": "r²SCAN with spin–orbit coupling, by second variation with a local stand-in for r²SCAN's exchange–correlation kernel in the spins' response", "program": "dft", "known_error": "On 20 ferromagnetic metals in our tests, given their measured structures and orders, it had the measured easy direction for 15 and the anisotropy constant within a factor of two for 10, but another order can reverse its sign."}, "notes": ["These values belong to the calculated collinear order, which may well not be the real one, and another order would have others.", "The finest k-mesh has 2,048 points, with 87 empty bands and a smearing of 0.1 eV.", "An element's sites are numbered as they come in the structure.", "The remaining notes are on the crystal's structure and ground state.", "r²SCAN binds monovalent Cu in oxides too weakly against divalent Cu and the metal, by about 0.1 eV for each Cu atom in our test against measurement. So it makes Cu₂O unstable against CuO and Cu, though the real one is stable.", "r²SCAN+U can choose the wrong magnetic order, or give one to a crystal that really has none."], "caution": "The crystal's structure or ground state is in some doubt; see the notes after the results.", "values": {"anisotropy_constant_MJ_per_m3": null}, "structure": {"cell": {"a": 10.669, "b": 5.57, "c": 5.508, "beta": 119.2}, "sites": [["Li", "2a", 0, 0, 0], ["Li", "4f", 0.25, 0.25, 0.5], ["Cu", "2b", 0, 0.5, 0], ["Cu", "2c", 0, 0, 0.5], ["Cu", "4e", 0.25, 0.25, 0], ["Co", "2d", 0, 0.5, 0.5], ["O", "4i", 0.2062, 0, 0.7394], ["O", "4i", 0.2938, 0, 0.2615], ["O", "8j", 0.0264, 0.2673, 0.2705]], "relaxed_in": "r²SCAN+U (U = 2.3 eV on Co)", "starting_structure": "a calculated one from the Materials Project"}, "ground_state": {"method": "r²SCAN+U", "program": "dft", "energy_above_hull_meV_per_atom": 50, "magnetic_order": "ferromagnetic"}, "notes_on_the_results": {"notes": ["None of the figures below is given as a value, since it is an oxide or a halide that comes out as a metal, which is often false and then spoils the anisotropy.", "Spin–orbit coupling is added to the collinear state by second variation. In r²SCAN the spin moments within atomic spheres are Cu1 −0.21, Cu2 0.66, Cu3 0.35, Co −0.07, O1 0.15, O2 0.07, O3 0.04 μB. This calculation leaves out the U, so its moments and gap differ from the ground state's. The net spin moment gives μ₀M = 0.14 T. The magnetic atoms are taken to be those of Cu2.", "The easiest direction comes out as [0.35 0 1]. Spins along b cost 0.127 meV per magnetic atom more, and along [1 0 −0.55], the hardest, 0.260. The barrier between the first two is K = 0.142 MJ/m³, to within about 0.004 from the k-points and their smearing.", "Orbital moments within atomic spheres, in second variation, with the spins along [0.35 0 1] and then along b, and positive where parallel to the atom's spin: Cu1 0.014 and 0.007; Cu2 0.040 and 0.053; Cu3 0.013 and 0.010; Co 0.006 and 0.005 μB.", "The remaining notes are on the crystal's structure and ground state.", "The crystal comes out as a metal with its U, which suits insulators: a U favours moments, and an order of charges or orbitals that would open a gap can be missed."]}, "run_times": {"this_property": ["r²SCAN single point with force-theorem magnetic anisotropy, 2 runs (16 atoms, 256 k-points, spin-polarised): 85 s and 4.3 min (2,048-point k-mesh for the non-self-consistent bands) on 16 vCPUs (Intel Xeon).", "pymatgen, Ewald sums of magnetic dipoles: 1 s on 4 vCPUs (AMD EPYC).", "Together these used 91 vCPU-minutes."]}}